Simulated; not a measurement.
{"formula": "NiFe5O8", "space_group": "C2/m", "property": "band gap and magnetic moments under pressure", "method": {"name": "r²SCAN+U (U = 2.4 eV on Ni and 2.5 eV on Fe), from cells of slightly less and more volume with the shape and atoms relaxed, at 0 K", "program": "dft", "known_error": "In our tests of r²SCAN on nine mostly stiff crystals without moments, the gap's dE/d ln V was on average 1.0 eV from the measured one and its dE/dP 7 meV per GPa, though a soft crystal's error per GPa can be many times that, and those tests say nothing of a magnet's slopes."}, "notes": ["The remaining notes are on the crystal's structure and ground state.", "In our tests on oxides, the gap in r²SCAN with a U missed measured ones by 0.5 eV on average, and was about as often too wide as too narrow.", "r²SCAN+U can choose the wrong magnetic order, or give one to a crystal that really has none.", "With a U, an order of the d orbitals can distort a crystal far more than it really does."], "caution": "Some of these results are doubtful; see the notes after them.", "structure": {"cell": {"a": 10.283, "b": 5.962, "c": 5.895, "beta": 124.98}, "sites": [["Ni", "2a", 0, 0, 0], ["Fe", "2c", 0, 0, 0.5], ["Fe", "4f", 0.25, 0.25, 0.5], ["Fe", "4i", 0.38, 0, 0.1292], ["O", "4i", 0.2468, 0, 0.2603], ["O", "4i", 0.2522, 0, 0.7374], ["O", "8j", 0.0107, 0.244, 0.2602]], "relaxed_in": "r²SCAN+U (U = 2.4 eV on Ni and 2.5 eV on Fe)", "starting_structure": "a calculated one from the Materials Project"}, "values": {"gap_slope_with_pressure_meV_per_GPa": -10.6, "gap_slope_with_log_volume_eV": 2.05, "least_direct_gap_slope_with_log_volume_eV": 2.01, "log_moment_slope_with_log_volume": 0.14, "hydrostatic_bulk_modulus_GPa": 194}, "ground_state": {"method": "r²SCAN+U", "program": "dft", "energy_above_hull_meV_per_atom": 0, "band_gap_eV": 0.44, "magnetic_order": "ferrimagnetic"}, "notes_on_the_results": {"notes": ["With 2% less and more volume (steps of 0.02 in ln V), and the shape and atoms relaxed, in the same magnetic order, the pressure changes by +4.03 and −3.71 GPa, which is a bulk modulus of 194 GPa. Each 1% of volume changes a by 0.35%, b by 0.32% and c by 0.34%, and the angles too.", "The r²SCAN+U gap changes by −41 meV when squeezed and by +41 meV when stretched, so dE/d ln V is 2.05 eV and dE/dP is −10.6 meV per GPa.", "The least direct gap changes by −40 meV when squeezed and by +40 meV when stretched, so its dE/d ln V is 2.01 eV and its dE/dP is −10.4 meV per GPa.", "The integral of the spin density's size, which is 1.64 μB per atom, changes by −0.28% when squeezed and by +0.26% when stretched, so d ln m/d ln V is 0.14. The net moment doesn't change.", "Its elastic constants didn't settle whether the structure is mechanically stable, and these results are for it with its symmetry kept.", "The remaining notes are on the crystal's structure and ground state.", "The crystal's relaxation began in space group R-3m with 14 atoms in the primitive cell, and didn't keep that symmetry."]}, "run_times": {"this_property": ["r²SCAN+U relaxation in a fixed cell, 7 runs (14 atoms, 294 k-points, spin-polarised): from 21 s (1 step) to 70 s (5 steps) on 16 vCPUs (AMD EPYC), summing to 5.3 min.", "r²SCAN+U single point with band energies, 3 runs (14 atoms, 294 k-points, bands at 75 k-points, spin-polarised): 22 to 29 s each on 16 vCPUs (AMD EPYC), summing to 78 s.", "Together these used 1.8 vCPU-hours."]}}